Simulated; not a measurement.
{"formula": "Rb2Rh3Se4", "space_group": "Fmmm", "property": "relaxed structure and formation energy", "method": {"name": "r²SCAN+rVV10", "program": "dft"}, "notes": ["A learned potential took the relaxation's first steps, and DFT finished it. No distortion of lower symmetry was looked for, except any that an order of spins or orbitals brings, so the crystal may be unstable against one.", "The hull is built from a list of measured and predicted phases of these elements, in the same method. Most of those were relaxed by a learned potential and then loosely by DFT, which in a few left the potential's cell as it was.", "In our tests the cohesive energies of 22 transition metals missed by 0.4 eV per atom on average, and a compound carries its elements' errors in proportion.", "A label such as Rh1 counts that element's sites, in the structure's order.", "The formation energy is relative to bcc Rb, fcc Rh and trigonal Se.", "Our list of phases has no other structure of this formula, so none was compared.", "Its gap is called direct or indirect in the zone of the magnetic cell, which is twice as large as the crystal's primitive cell and folds its bands.", "Without a U, the gap in r²SCAN+rVV10 of a compound with moments on an open d shell can be several times too narrow.", "The calculation leaves out spin–orbit coupling, which is strong on Rh, and can change or remove the moments, and with them the order and any gap.", "r²SCAN+rVV10 can choose the wrong magnetic order, or give one to a crystal that really has none."], "structure": {"cell": {"a": 6.139, "b": 10.605, "c": 13.929}, "sites": [["Rb", "8i", 0, 0, 0.3493], ["Rh", "4a", 0, 0, 0], ["Rh", "8e", 0.25, 0.25, 0], ["Se", "16m", 0, 0.1666, 0.1212]], "relaxed_in": "r²SCAN+rVV10", "before_relaxation": {"source": "a calculated one from the Alexandria database", "space_group": "Fmmm", "cell": {"a": 6.237, "b": 10.725, "c": 14.519}, "sites": [["Rb", "8i", 0, 0, 0.352], ["Rh", "4a", 0, 0, 0], ["Rh", "8e", 0.25, 0.25, 0], ["Se", "16m", 0, 0.1667, 0.117]]}}, "values": {"formation_energy_eV_per_atom": -0.728, "energy_above_hull_meV_per_atom": 27, "cohesive_energy_eV_per_atom": 4.05, "band_gap_eV": 0.51, "gap_is_direct": false, "least_direct_gap_eV": 0.78, "density_g_per_cm3": 5.83, "volume_Å3_per_atom": 25.19, "magnetic_order": "antiferromagnetic", "kind_of_order_is_decided_in_this_method": true, "net_moment_μB_per_formula_unit": 0.0, "dimensions_of_bonding": 3, "is_polar": false, "nearest_neighbours_Å": {"Rh–Se": 2.44, "Rb–Se": 3.56}, "neighbours": {"Rb": "8 Se (2 at 3.56, 4 at 3.57 and 2 at 3.64 Å)", "Rh1": "4 Se at 2.44 Å and 4 Rh at 3.06 Å [RhSe₄ square]", "Rh2": "4 Se at 2.45 Å and 4 Rh (2 at 3.06 and 2 at 3.07 Å) [RhSe₄ square]", "Se": "3 Rh (1 at 2.44 and 2 at 2.45 Å) and 4 Rb (1 at 3.56, 2 at 3.57 and 1 at 3.64 Å)"}, "shortest_distances_of_other_pairs_Å": {"Rb–Rh": 3.71}, "lowest_mixture_of_other_formulas": [{"formula": "RbRhSe2", "space_group": "R-3m", "share_of_atoms": 0.889, "formation_energy_eV_per_atom": -0.849, "structure_is_from": "Alexandria"}, {"formula": "Rh", "share_of_atoms": 0.111}], "energy_above_that_mixture_meV_per_atom": 27}, "notes_on_the_results": {"notes": ["Through its 4 Se, each Rh shares edges with 4 Rh. That count leaves out Rb."], "on_the_method": {"known_error": "On compounds with a large volume per atom in our tests, it missed measured formation enthalpies by 0.06 eV per atom and volumes by 1.7% on average. Its competing phases and elements may have used any of our builds. Put on one zero, their energies agreed within 0.13 meV per atom in nine of ten, but about one magnetic run in fifty ended in another state."}}, "run_times": {"relaxation_and_ground_state": ["The learned potential PET-MAD, first guess at the structure, which DFT may not use (9 atoms): 14 s on 4 vCPUs (AMD EPYC).", "r²SCAN+rVV10 single point, 12 runs: from 6 s (9 atoms, 63 k-points, light settings) to 23 s (18 atoms, 32 k-points, spin-polarised, light settings) on 4 vCPUs (AMD EPYC), summing to 2.5 min.", "r²SCAN+rVV10 single point, 6 runs (spin-polarised): from 7 s (9 atoms, 192 k-points) to 15 s (18 atoms, 32 k-points, light settings) on 16 vCPUs (AMD EPYC), summing to 63 s.", "r²SCAN+rVV10 relaxation (9 atoms, 84 k-points, spin-polarised, 6 steps): 7 s on 16 vCPUs (AMD EPYC).", "r²SCAN+rVV10 single point with band energies, 2 runs (18 atoms, 96 k-points, spin-polarised): 16 s (bands at 51 k-points) and 18 s (bands at 71 k-points) on 16 vCPUs (AMD EPYC).", "Together these used 39 vCPU-minutes."]}}